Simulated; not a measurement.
{"formula": "KNa2PtO2", "space_group": "Pnnm", "property": "relaxed structure and formation energy", "method": {"name": "r²SCAN", "program": "dft", "known_error": "On oxides and halides in our tests, it missed measured formation enthalpies by 0.07 eV per atom and volumes by 1% on average. Its competing phases and elements may have used any of our builds. Put on one zero, their energies agreed within 0.13 meV per atom in nine of ten, but about one magnetic run in fifty ended in another state."}, "notes": ["A learned potential took the relaxation's first steps, and DFT finished it. No distortion of lower symmetry was looked for, except any that an order of spins or orbitals brings, so the crystal may be unstable against one.", "The values with spin–orbit coupling rest on a further run, with no atom moved and the spins started along c. All the others leave it out.", "The hull is built from a list of measured and predicted phases of these elements, in the same method. Most of those were relaxed by a learned potential and then loosely by DFT, which in a few left the potential's cell as it was.", "In our tests the cohesive energies of 22 transition metals missed by 0.4 eV per atom on average, and a compound carries its elements' errors in proportion.", "The formation energy is relative to bcc K, bcc Na, fcc Pt and O₂ molecules.", "Our list of phases has no other structure of this formula, so none was compared.", "The magnetic orders were compared without spin–orbit coupling, which is strong on Pt, and can change which is lowest.", "r²SCAN can choose the wrong magnetic order, or give one to a crystal that really has none."], "caution": "Some of these results are doubtful; see the notes after them.", "values": {"formation_energy_eV_per_atom": -1.146, "energy_above_hull_meV_per_atom": 49, "cohesive_energy_eV_per_atom": 3.54, "band_gap_eV": 0.35, "gap_is_direct": false, "least_direct_gap_eV": 0.37, "density_g_per_cm3": 4.83, "volume_Å3_per_atom": 17.88, "magnetic_order": "antiferromagnetic", "kind_of_order_is_decided_in_this_method": false, "net_moment_μB_per_formula_unit": 0.0, "formation_energy_with_spin_orbit_eV_per_atom": -1.14, "band_gap_with_spin_orbit_eV": 0.36, "dimensions_of_bonding": 3, "is_polar": false, "nearest_neighbours_Å": {"Pt–O": 1.94, "Na–O": 2.24, "K–O": 2.85}, "neighbours": {"K": "4 O at 2.85 Å [KO₄ square]", "Na": "3 O (1 at 2.24 and 2 at 2.33 Å) [NaO₃ trigonal plane]", "Pt": "2 O at 1.94 Å (180° apart)", "O": "1 Pt at 1.94 Å, 3 Na (1 at 2.24 and 2 at 2.33 Å) and 2 K at 2.85 Å [OPtNa₃K₂ octahedron, angles 74 to 121°]"}, "shortest_distances_of_other_pairs_Å": {"Na–Pt": 3.0, "K–Na": 3.14, "K–Pt": 3.38, "Na–Na": 3.43}, "lowest_mixture_of_other_formulas": [{"formula": "K2PtO2", "space_group": "Immm", "share_of_atoms": 0.417, "formation_energy_eV_per_atom": -1.211, "structure_is_by_analogy": true}, {"formula": "Na2O", "space_group": "Fm-3m", "share_of_atoms": 0.4, "formation_energy_eV_per_atom": -1.356, "structure_is_from": "the Materials Project"}, {"formula": "NaPt2", "space_group": "Fd-3m", "share_of_atoms": 0.1, "formation_energy_eV_per_atom": -0.438, "structure_is_from": "the Materials Project"}, {"formula": "Na2PtO2", "space_group": "Immm", "share_of_atoms": 0.083, "formation_energy_eV_per_atom": -1.25, "structure_is_from": "the Materials Project"}], "energy_above_that_mixture_meV_per_atom": 49}, "structure": {"cell": {"a": 5.411, "b": 9.774, "c": 4.057}, "sites": [["K", "2a", 0, 0, 0], ["Na", "4g", 0.4207, 0.2212, 0], ["Pt", "2c", 0, 0.5, 0], ["O", "4g", 0.2417, 0.6466, 0]], "relaxed_in": "r²SCAN", "before_relaxation": {"source": "a calculated one from the Alexandria database", "space_group": "Pnnm", "cell": {"a": 5.502, "b": 10.178, "c": 4.055}, "sites": [["K", "2a", 0, 0, 0], ["Na", "4g", 0.437, 0.2196, 0], ["Pt", "2c", 0, 0.5, 0], ["O", "4g", 0.2344, 0.6453, 0]]}}, "notes_on_the_results": {"notes": ["The lowest orders that were compared lie within 1 meV per magnetic atom of each other, so in this method the crystal would order only below about 10 K, if at all, unless other pairs of spins couple more strongly.", "Through its 3 O, Na shares corners with 6 Na (Na–O–Na 97 to 121°). That count leaves out K and Pt.", "The magnetic order is undecided, since the lowest states are too close to rank with confidence.", "The gap depends on the order: in r²SCAN and on the same k-points, another state, with a net moment of 1.0 μB per formula unit, has a gap that is 0.11 eV narrower.", "The band gap is indirect, from the zone-boundary point k = (0.5, 0.5, 0) to a point near k = (0.24, 0.2, 0). The least direct gap lies at the zone-boundary point k = (0.5, 0, 0). Here k is in the reciprocal axes of the conventional cell.", "Spin–orbit coupling changes the gap by at most a third, and on average narrows the direct gaps by under a third of the least one, so the bands are taken not to be inverted by it.", "Without a U, the gap in r²SCAN of a compound with moments on an open d shell can be several times too narrow."]}, "run_times": {"relaxation_and_ground_state": ["The learned potential PET-MAD, first guess at the structure, which DFT may not use (12 atoms): 10 s on 4 vCPUs (AMD EPYC).", "r²SCAN single point, 11 runs: from 8 s (12 atoms, 60 k-points, light settings) to 33 s (12 atoms, 192 k-points, spin-polarised) on 4 vCPUs (Intel Xeon), summing to 3.8 min.", "r²SCAN single point, 2 runs (spin-polarised): 10 s (24 atoms, 32 k-points, light settings) and 10 s (12 atoms, 180 k-points) on 16 vCPUs (Intel Xeon).", "r²SCAN relaxation (12 atoms, 108 k-points, spin-polarised, 7 steps): 25 s on 16 vCPUs (Intel Xeon).", "r²SCAN single point with band energies, 2 runs (12 atoms, 180 k-points, spin-polarised): 16 s (bands at 70 k-points) and 20 s (bands at 182 k-points) on 16 vCPUs (Intel Xeon).", "r²SCAN single point with band energies (12 atoms, 60 k-points, bands at 17 k-points, spin-polarised): 23 s on 4 vCPUs (Intel Xeon).", "r²SCAN+SOC single point with band energies, 2 runs (12 atoms, 60 k-points): 15 s (with a search for the band edges over many further k-points) and 26 s (bands at 17 k-points) on 16 vCPUs (Intel Xeon).", "Together these used 50 vCPU-minutes."]}}